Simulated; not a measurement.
{"material": "ScNi₂ on AlN(10-10)", "family": "contacts to nitride semiconductors", "design": {"semiconductor": "AlN", "face": "(10-10)", "contact": "ScNi2"}, "name": "ScNi₂ on AlN(10-10)", "semiconductor": "AlN", "semiconductor_face": "(10-10)", "contact": "ScNi2", "contact_structure": "relaxed from COD 1522484", "contact_space_group": "Fd-3m", "spin": "none, so any magnetic order is left out", "terminating_element": null, "segregated_element": null, "method": "Periodic cells of alternating semiconductor and contact, each with two interfaces and its own orientation of the contact, which takes the strain. The learned potential PET-MAD chose each cell's endings and arrangement. Our DFT code then relaxed all but the semiconductor's middle in r²SCAN (PAW, 480 eV). A barrier joins r²SCAN's Fermi level to the bulk's HSE06 band edges through the electrostatic potential in that middle, with spin–orbit coupling in the valence edge. It and the interface energy are means of the cell's two interfaces. The interface energy is against the bulk semiconductor and the strained contact, whose strain energy is the learned potential's, at the chemical potentials given, which are in the middle of any range that is left free, and against the pure element for any added atoms. That with no reservoir has each cell at the potentials that favour it least, of those that the two crystals allow. A relaxation has settled once its forces are under 0.12 eV/Å and the next step promises under 0.03 eV, or once they are under 0.35 eV/Å and two steps have gained under 0.03 eV.", "check_against_measurements": {"summary": "This method failed its comparison with measurements on such contacts. Against published electron barriers of 13 contacts on GaN and AlN, it was 1.16 eV off (root mean square), though studies of n-type and p-type layers differ by more than that among themselves. Within one study, the difference between two contacts was 1.00 eV off, which is worse than the 0.42 eV of predicting none. AlGaN₂, BN, most compounds and interface energies are unchecked. That comparison came before the search was made to favour stoichiometric faces, and a rerun of most of its cases was still worse than predicting none. The calculated gaps of GaN and AlN are 3.15 and 5.61 eV, against a measured 3.43 (Liu et al., MRS Proceedings) and 6.02 (Physical Review B 82, 075208, 2010). So these values are this method's, and aren't known to be a real contact's.", "properties": {}}, "notes": ["with one cell, the barrier is that of the arrangement found, and another search could give a different one", "every interface is clean and at 0 K; the search lets the outer 3 to 4 Å of each crystal mix, which for a reactive metal can take up most or all of the contact, as that may be only 11 Å thick", "the search is short and can miss the lowest arrangement, and the barriers have no image lowering or band bending", "the k-mesh is shifted to leave out the zone's centre, so states at a band's very edge aren't sampled; a negative barrier means that the Fermi level lies in the band, and its size is rough", "VASP supplied the band edges' small steps from the k-mesh to the true extrema, and the spin–orbit shift", "in choosing the cells, any more or less N than a stoichiometric face has was priced at whichever end of the semiconductor's range of chemical potentials favours it least"], "electron_barrier_eV": 2.49, "hole_barrier_eV": 3.12, "hse06_band_gap_eV": 5.61, "interface_energy_J_per_m2": 1.83, "interface_energy_with_no_reservoir_J_per_m2": 1.96, "values_are": "means over the cells", "cells_without_a_result": 0, "barrier_standard_error_eV": 0.27, "barrier_standard_error_is": "from the 0.27 eV by which such a contact's cells usually scatter", "chemical_potentials_against_the_elements_eV": {"Al": -1.63, "N": -1.63, "Sc": -0.75, "Ni": -0.38}, "cells": [{"contact_face": "(100)", "contact_strains_percent": [2.7, -3.8], "area_angstrom2": 46.3, "formula": "Al54N54Ni28Sc15", "electron_barrier_eV": 2.49, "hole_barrier_eV": 3.12, "interface_energy_J_per_m2": 1.83, "rough_electron_barriers_at_the_semiconductors_upper_and_lower_faces_from_the_field_in_its_middle_eV": [2.38, 2.61], "k_mesh": [6, 4, 1], "largest_force_eV_per_angstrom": 0.082, "relaxation_settled": true, "thickest_mixed_layer_angstrom": 0.0, "contact_atoms": 43, "contact_atoms_over_3.6_angstrom_from_the_semiconductors": 30, "structure_from_the_learned_potential": {"lattice_angstrom": [[0.0, 4.974, 0.0], [-9.318, 0.0, 0.0], [-0.358, 0.183, 37.578]], "species": ["Ni", "Ni", "Ni", "Ni", "Sc", "Sc", "Ni", "Ni", "Ni", "Ni", "Sc", "Sc", "Al", "Al", "Al", "N", "N", "N", "Al", "N", "N", "N", "Al", "Al", "Al", "N", "Al", "Al", "N", "N", "N", "N", "N", "Al", "Al", "Al", "Al", "N", "Al", "N", "Al", "N", "Al", "N", "Al", "N", "Al", "N", "Al", "N", "Al", "N", "Al", "N", "Al", "N", "Al", "N", "Al", "N", "Al", "N", "Al", "N", "Al", "N", "Al", "N", "Al", "N", "Al", "N", "Al", "N", "Al", "N", "Al", "N", "Al", "N", "Al", "N", "Al", "N", "Al", "N", "Al", "N", "Al", "N", "Al", "N", "Al", "N", "Al", "N", "Al", "Al", "Al", "N", "N", "N", "N", "N", "Al", "Al", "Al", "N", "Al", "Al", "N", "N", "N", "Al", "N", "Al", "Al", "N", "Al", "N", "Sc", "Sc", "Sc", "Ni", "Ni", "Ni", "Ni", "Ni", "Ni", "Ni", "Ni", "Sc", "Sc", "Ni", "Ni", "Ni", "Ni", "Sc", "Sc", "Ni", "Ni", "Ni", "Ni", "Sc", "Sc", "Ni", "Ni", "Ni", "Ni", "Sc", "Sc"], "cartesian_positions_angstrom": [[-5.411, 1.538, -15.498], [-0.739, 1.534, -15.485], [-5.423, 4.028, -15.479], [-0.723, 4.026, -15.462], [-3.08, 2.791, -15.03], [-7.725, 2.795, -14.515], [-4.208, 0.282, -13.804], [-6.597, 0.325, -13.808], [-8.876, 0.33, -13.79], [-1.956, 0.279, -13.796], [-1.224, 2.734, -12.861], [-4.912, 2.746, -12.839], [-3.107, 4.987, -11.388], [-6.208, 4.989, -11.294], [-0.01, 4.992, -11.288], [-3.113, 3.04, -11.27], [-6.131, 3.075, -11.201], [-0.078, 3.08, -11.189], [-7.762, 2.494, -10.393], [-7.765, 0.596, -10.38], [-4.645, 0.597, -10.351], [-1.573, 0.598, -10.352], [-1.611, 2.482, -10.203], [-4.61, 2.478, -10.194], [-7.765, 4.98, -8.554], [-7.764, 3.076, -8.574], [-1.561, 4.985, -8.523], [-4.654, 4.984, -8.522], [-1.568, 3.091, -8.474], [-4.647, 3.091, -8.47], [-9.316, 0.597, -7.648], [-6.217, 0.597, -7.646], [-3.108, 0.603, -7.626], [-9.3, 2.497, -7.625], [-6.231, 2.496, -7.621], [-3.106, 2.494, -7.568], [-6.213, 0.014, -5.832], [-6.216, 3.087, -5.839], [-3.106, 0.014, -5.817], [-3.106, 3.093, -5.811], [0.002, 0.015, -5.833], [0.004, 3.087, -5.842], [-7.765, 2.501, -4.931], [-7.765, 0.602, -4.931], [-4.659, 2.501, -4.931], [-4.659, 0.602, -4.931], [-1.553, 2.501, -4.931], [-1.553, 0.602, -4.931], [-4.659, 0.014, -3.138], [-4.659, 3.089, -3.138], [-1.553, 0.014, -3.138], [-1.553, 3.089, -3.138], [-7.765, 0.014, -3.138], [-7.765, 3.089, -3.138], [-6.212, 2.501, -2.242], [-6.212, 0.602, -2.242], [-3.106, 2.501, -2.242], [-3.106, 0.602, -2.242], [0.0, 2.501, -2.242], [0.0, 0.602, -2.242], [-3.106, 0.014, -0.448], [-3.106, 3.089, -0.448], [0.0, 0.014, -0.448], [0.0, 3.089, -0.448], [-6.212, 0.014, -0.448], [-6.212, 3.089, -0.448], [-4.659, 2.501, 0.448], [-4.659, 0.602, 0.448], [-1.553, 2.501, 0.448], [-1.553, 0.602, 0.448], [-7.765, 2.501, 0.448], [-7.765, 0.602, 0.448], [-1.553, 0.014, 2.242], [-1.553, 3.089, 2.242], [-7.765, 0.014, 2.242], [-7.765, 3.089, 2.242], [-4.659, 0.014, 2.242], [-4.659, 3.089, 2.242], [-3.106, 2.501, 3.138], [-3.106, 0.602, 3.138], [0.0, 2.501, 3.138], [0.0, 0.602, 3.138], [-6.212, 2.501, 3.138], [-6.212, 0.602, 3.138], [0.0, 0.014, 4.931], [0.0, 3.089, 4.931], [-6.212, 0.014, 4.931], [-6.212, 3.089, 4.931], [-3.106, 0.014, 4.931], [-3.106, 3.089, 4.931], [-1.555, 2.501, 5.821], [-1.557, 0.602, 5.841], [-7.763, 2.502, 5.818], [-7.764, 0.605, 5.829], [-4.658, 2.502, 5.825], [-4.656, 0.602, 5.842], [-7.762, 4.985, 7.599], [-4.645, 4.984, 7.622], [-1.567, 4.984, 7.621], [-1.558, 3.086, 7.627], [-7.759, 3.09, 7.625], [-4.656, 3.087, 7.634], [-0.001, 0.604, 8.504], [-6.208, 0.604, 8.515], [0.002, 2.498, 8.494], [-6.21, 2.501, 8.516], [-3.105, 2.497, 8.523], [-3.11, 0.596, 8.578], [-9.305, 4.976, 10.25], [-6.212, 4.977, 10.259], [-0.001, 3.091, 10.297], [-3.099, 3.086, 10.328], [-6.205, 3.089, 10.338], [-3.107, 4.979, 10.378], [-7.771, 0.586, 11.254], [-1.538, 2.52, 11.253], [-4.636, 2.528, 11.29], [-1.519, 0.59, 11.308], [-7.79, 2.542, 11.296], [-4.7, 0.587, 11.363], [-6.334, 0.402, 12.958], [-0.142, 0.435, 12.996], [-3.3, 0.548, 13.434], [-2.283, 3.007, 13.51], [-9.221, 2.931, 13.487], [-6.912, 2.916, 13.579], [-4.56, 3.007, 13.633], [-1.167, 1.724, 15.188], [-1.152, 4.227, 15.193], [-5.688, 1.695, 15.25], [-5.72, 4.212, 15.287], [-8.094, 2.979, 15.771], [-3.419, 2.979, 15.928], [-4.587, 0.483, 16.953], [-9.255, 0.496, 16.876], [-6.924, 0.498, 16.935], [-2.268, 0.488, 16.91], [-5.803, 2.97, 17.734], [-1.059, 2.974, 17.719], [-3.414, 1.741, 18.616], [-8.107, 1.745, 18.618], [-3.412, 4.209, 18.618], [-8.107, 4.216, 18.618], [-5.787, 0.486, 19.398], [-1.073, 0.488, 19.387], [-2.236, 2.976, 20.31], [-6.935, 2.977, 20.357], [-4.619, 2.977, 20.298], [-9.246, 2.977, 20.377], [-3.424, 0.486, 21.139], [-8.095, 0.486, 21.226]]}, "structure_relaxed_in_r2scan": {"lattice_angstrom": [[0.0, 4.974, 0.0], [-9.318, 0.0, 0.0], [-0.369, 0.176, 37.561]], "species": ["Ni", "Ni", "Ni", "Ni", "Sc", "Sc", "Ni", "Ni", "Ni", "Ni", "Sc", "Sc", "Al", "Al", "Al", "N", "N", "N", "Al", "N", "N", "N", "Al", "Al", "Al", "N", "Al", "Al", "N", "N", "N", "N", "N", "Al", "Al", "Al", "Al", "N", "Al", "N", "Al", "N", "Al", "N", "Al", "N", "Al", "N", "Al", "N", "Al", "N", "Al", "N", "Al", "N", "Al", "N", "Al", "N", "Al", "N", "Al", "N", "Al", "N", "Al", "N", "Al", "N", "Al", "N", "Al", "N", "Al", "N", "Al", "N", "Al", "N", "Al", "N", "Al", "N", "Al", "N", "Al", "N", "Al", "N", "Al", "N", "Al", "N", "Al", "N", "Al", "Al", "Al", "N", "N", "N", "N", "N", "Al", "Al", "Al", "N", "Al", "Al", "N", "N", "N", "Al", "N", "Al", "Al", "N", "Al", "N", "Sc", "Sc", "Sc", "Ni", "Ni", "Ni", "Ni", "Ni", "Ni", "Ni", "Ni", "Sc", "Sc", "Ni", "Ni", "Ni", "Ni", "Sc", "Sc", "Ni", "Ni", "Ni", "Ni", "Sc", "Sc", "Ni", "Ni", "Ni", "Ni", "Sc", "Sc"], "cartesian_positions_angstrom": [[-5.424, 1.566, -15.48], [-0.737, 1.564, -15.469], [-5.44, 4.052, -15.466], [-0.72, 4.049, -15.452], [-3.088, 2.804, -15.053], [-7.736, 2.83, -14.533], [-4.188, 0.292, -13.794], [-6.603, 0.362, -13.77], [-8.876, 0.364, -13.755], [-1.979, 0.285, -13.788], [-1.208, 2.773, -12.863], [-4.955, 2.781, -12.849], [-3.105, 4.984, -11.372], [-6.224, 5.005, -11.299], [0.011, 5.005, -11.294], [-3.11, 3.055, -11.248], [-6.133, 3.094, -11.175], [-0.074, 3.096, -11.169], [-7.762, 2.506, -10.393], [-7.764, 0.607, -10.352], [-4.647, 0.605, -10.352], [-1.566, 0.606, -10.352], [-1.607, 2.488, -10.212], [-4.609, 2.486, -10.206], [-7.764, 4.983, -8.555], [-7.764, 3.083, -8.557], [-1.557, 4.988, -8.538], [-4.655, 4.988, -8.538], [-1.567, 3.095, -8.468], [-4.646, 3.095, -8.465], [-9.316, 0.6, -7.642], [-6.213, 0.6, -7.641], [-3.106, 0.604, -7.627], [-9.301, 2.5, -7.628], [-6.229, 2.5, -7.626], [-3.106, 2.497, -7.576], [-6.213, 0.015, -5.838], [-6.215, 3.088, -5.832], [-3.106, 0.015, -5.826], [-3.106, 3.093, -5.806], [0.001, 0.015, -5.838], [0.003, 3.088, -5.834], [-7.765, 2.501, -4.931], [-7.765, 0.602, -4.931], [-4.659, 2.501, -4.931], [-4.659, 0.602, -4.931], [-1.553, 2.501, -4.931], [-1.553, 0.602, -4.931], [-4.659, 0.014, -3.138], [-4.659, 3.089, -3.138], [-1.553, 0.014, -3.138], [-1.553, 3.089, -3.138], [-7.765, 0.014, -3.138], [-7.765, 3.089, -3.138], [-6.212, 2.501, -2.242], [-6.212, 0.602, -2.242], [-3.106, 2.501, -2.242], [-3.106, 0.602, -2.242], [0.0, 2.501, -2.242], [0.0, 0.602, -2.242], [-3.106, 0.014, -0.448], [-3.106, 3.089, -0.448], [0.0, 0.014, -0.448], [0.0, 3.089, -0.448], [-6.212, 0.014, -0.448], [-6.212, 3.089, -0.448], [-4.659, 2.501, 0.448], [-4.659, 0.602, 0.448], [-1.553, 2.501, 0.448], [-1.553, 0.602, 0.448], [-7.765, 2.501, 0.448], [-7.765, 0.602, 0.448], [-1.553, 0.014, 2.242], [-1.553, 3.089, 2.242], [-7.765, 0.014, 2.242], [-7.765, 3.089, 2.242], [-4.659, 0.014, 2.242], [-4.659, 3.089, 2.242], [-3.106, 2.501, 3.138], [-3.106, 0.602, 3.138], [0.0, 2.501, 3.138], [0.0, 0.602, 3.138], [-6.212, 2.501, 3.138], [-6.212, 0.602, 3.138], [0.0, 0.014, 4.931], [0.0, 3.089, 4.931], [-6.212, 0.014, 4.931], [-6.212, 3.089, 4.931], [-3.106, 0.014, 4.931], [-3.106, 3.089, 4.931], [-1.555, 2.501, 5.827], [-1.557, 0.602, 5.835], [-7.762, 2.502, 5.825], [-7.763, 0.604, 5.822], [-4.658, 2.502, 5.833], [-4.656, 0.601, 5.838], [-7.757, 4.985, 7.603], [-4.642, 4.986, 7.632], [-1.569, 4.986, 7.629], [-1.556, 3.088, 7.62], [-7.754, 3.089, 7.624], [-4.654, 3.088, 7.632], [0.006, 0.608, 8.484], [-6.207, 0.605, 8.509], [0.002, 2.5, 8.502], [-6.204, 2.502, 8.538], [-3.102, 2.501, 8.537], [-3.108, 0.6, 8.572], [-9.297, 4.981, 10.242], [-6.203, 4.975, 10.268], [0.001, 3.101, 10.286], [-3.093, 3.099, 10.318], [-6.196, 3.091, 10.343], [-3.106, 4.992, 10.402], [-7.768, 0.594, 11.233], [-1.54, 2.525, 11.261], [-4.612, 2.53, 11.308], [-1.497, 0.606, 11.252], [-7.794, 2.54, 11.285], [-4.705, 0.602, 11.339], [-6.346, 0.444, 12.95], [-0.205, 0.427, 12.973], [-3.377, 0.563, 13.633], [-2.328, 3.027, 13.496], [-9.24, 2.917, 13.444], [-6.966, 2.95, 13.562], [-4.595, 3.039, 13.626], [-1.194, 1.715, 15.143], [-1.17, 4.224, 15.175], [-5.723, 1.712, 15.224], [-5.754, 4.24, 15.26], [-8.129, 2.964, 15.77], [-3.448, 2.995, 15.96], [-4.615, 0.502, 16.925], [-9.289, 0.499, 16.869], [-6.94, 0.509, 16.923], [-2.286, 0.5, 16.874], [-5.838, 2.983, 17.75], [-1.073, 2.98, 17.738], [-3.436, 1.753, 18.59], [-8.127, 1.748, 18.604], [-3.435, 4.223, 18.591], [-8.124, 4.234, 18.6], [-5.795, 0.499, 19.413], [-1.103, 0.497, 19.402], [-2.252, 2.99, 20.28], [-6.956, 2.99, 20.354], [-4.643, 2.991, 20.267], [-9.262, 2.99, 20.367], [-3.442, 0.495, 21.128], [-8.113, 0.509, 21.21]]}}], "notes_on_the_results": {"notes": ["the search could add or remove atoms at the chemical potentials given, as if from a reservoir, and the interface energy includes what that gained; had the two crystals been their only source, with pure elements left over, the same cells would give 1.96 J/m², or less if those elements reacted in turn"]}, "run_times": ["structure search with the learned potential PET-MAD (151 atoms): 1,087 s on 16 vCPUs (AMD EPYC).", "r²SCAN relaxation in our DFT code (151 atoms): 274 s on 16 vCPUs (AMD EPYC).", "r²SCAN single point in our DFT code (151 atoms): 1,051 s on 16 vCPUs (AMD EPYC)."]}